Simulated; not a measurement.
{"formula": "In3Si23", "space_group": "Pm-3n", "property": "lattice thermal conductivity", "of": {"temperature_K": 600}, "method": {"name": "the phonons' Boltzmann equation with three-phonon, four-phonon and isotope scattering but none by electrons, and wave-like tunnelling between branches, on forces from r²SCAN", "program": "The DFT code, phono3py 4.13 and FourPhonon 1.3, with our own scripts for the force constants", "known_error": "In our tests near 300 K, some in PBEsol, crystals that were too anharmonic for this method or had imaginary modes came out at 0.3 to 4 times the measured value."}, "notes": ["In r²SCAN the crystal has no gap, or one of under 0.1 eV. Heat that electrons carry, which is most of a good metal's, is left out, and so is their scattering of phonons. In our test, InAs, InSb and black phosphorus, whose calculated gaps are under 0.1 eV, came within 13% of their measured conductivities. Cu, TiC and θ-TaN came within 15% of the lattice's part in published calculations that have that scattering, but W was 4 times as high. Al was about 2 to 3.5 times as high as published even without it. TiN, HfN, TaC and NbC, which were checked for their high values, were 4 to 9 times as high as published lattice parts.", "The supercells' electrons are smeared by 0.2 eV, which weakens any anomaly that comes from the Fermi surface.", "Wavevectors q are in the reciprocal axes of the conventional cell."], "caution": "Some of these results are doubtful; see the notes after them.", "values": {"conductivity_W_per_m_K": null}, "structure": {"cell": {"a": 10.189}, "sites": [["In", "6c", 0.25, 0, 0.5], ["Si", "6d", 0.25, 0.5, 0], ["Si", "16i", 0.1842, 0.1842, 0.1842], ["Si", "24k", 0, 0.1173, 0.3074]], "relaxed_in": "r²SCAN", "starting_structure": "a calculated one from the Alexandria database"}, "ground_state": {"method": "r²SCAN", "program": "dft", "energy_above_hull_meV_per_atom": 126, "magnetic_order": "none"}, "notes_on_the_results": {"notes": ["The conductivity isn't settled, since at 600 K the calculated widths of its phonons are on average 10.7% of their frequencies, and we trust this perturbation theory only up to 8%. Without four-phonon scattering, whose calculated rates are unsure once they are so high, the mean width would be 4.1%. The fitted force constants give no imaginary phonon.", "The solution itself came to 1.59 W/(m K), as a mean over directions. That and the figures below may be far off, and count as no values. In our tests, crystals that were too anharmonic mostly came out at 0.4 to 0.9 times their measured conductivities, but CuI at 4 times. The force constants were fitted to the forces in 24 randomly displaced supercells, without the long-range forces of Born charges, which need a gap.", "The heat capacity is 1.94 MJ/(m³ K). In displacements as large as classical thermal motion's, the cubic forces are 26% of the harmonic ones. The strongest bonds set that figure, which says little of a loosely held atom. Over all the modes, most of which carry little heat, the phonons' widths are on average 10.7% of their frequencies, and would be 4.1% without four-phonon scattering. Four-phonon collisions make 28% of the scattering of those that carry the heat.", "Half of the heat is carried by phonons below 209 cm⁻¹, and nine tenths below 264, in a spectrum that reaches 474. Half is carried by free paths of over 7.4 nm, in modes that hold 1.5% of the heat capacity. Half is carried by phonons that are faster than 3.4 km/s, and half by those that live longer than 2.1 ps. These medians follow whichever modes still carry the heat, so more scattering can raise them.", "By frequency, 21% of the heat is carried below 100 cm⁻¹, and from there, in steps of 50 cm⁻¹, the shares are 17, 6, 42, 7 and 4%, with 2% above 350. By branch, counted from the lowest at each wavevector, the first 6 carry 0, 0, 0, 0, 0 and 0%, and the other 150 together 100%.", "These are the 8 modes with the largest shares of the heat on this mesh of 125 wavevectors, each with its number of equivalent wavevectors, its frequency, speed and lifetime, and their joint share: branch 68 at q = (2/5, 2/5, 1/5), ×24, 212 cm⁻¹, 5.3 km/s, 4.5 ps, 9.8%; branch 69 at q = (2/5, 2/5, 1/5), ×24, 230 cm⁻¹, 4.7 km/s, 3.5 ps, 6.2%; branch 25 at q = (2/5, 1/5, 0), ×24, 120 cm⁻¹, 5.2 km/s, 2.4 ps, 5.9%; branch 67 at q = (2/5, 1/5, 0), ×24, 214 cm⁻¹, 4.9 km/s, 2.7 ps, 5.0%; branch 68 at q = (2/5, 1/5, 0), ×24, 234 cm⁻¹, 4.5 km/s, 2.4 ps, 3.8%; branch 19 at q = (2/5, 1/5, 1/5), ×24, 78 cm⁻¹, 3.5 km/s, 2.8 ps, 2.8%; branch 21 at q = (1/5, 1/5, 1/5), ×8, 96 cm⁻¹, 7.1 km/s, 1.6 ps, 2.6%; branch 19 at q = (2/5, 1/5, 0), ×24, 74 cm⁻¹, 3.5 km/s, 2.3 ps, 2.5%. The modes nearest Γ also stand for the longer waves that the mesh misses, so their shares, and those of the lowest frequencies, depend on the mesh. The four-phonon rates are sampled at random, so the lifetime and share of a mode that is scattered mostly that way can be far off.", "It would be 37% higher without four-phonon scattering, the same with one isotope of each element, and 1% higher by relaxation times. Tunnelling between modes gives 35% of it, or 0.55 W/(m K), which is left out of the shares of the heat above. In grains of 100 nm, whose walls scatter every phonon, it is 1.51 W/(m K), or 95% as much. Of the heat in those grains, tunnelling aside, half is carried below 209 cm⁻¹ and nine tenths below 279, and the lowest three branches carry 0%. Tunnelling isn't calculated again for the mean values without four-phonon scattering, with one isotope of each element and in grains, but is held at 0.55 W/(m K).", "By the fitted force constants, the lowest optical mode at Γ is 9 cm⁻¹, with 100% of its kinetic energy on In; and the lowest mode of the waves that double the cell, at X, is 11 cm⁻¹, moving the atoms mostly across the wavevector, with 100% of its kinetic energy on In. Under 40 cm⁻¹ the fit can be off by tens of cm⁻¹, and can hide a weak instability.", "At 600 K its phonons are strongly damped. Heat then also shifts their frequencies, which is left out, and can change the value by a third or more.", "Its harmonic spectrum, by frozen waves, leaves it unsettled whether any mode is imaginary. The lowest came out at 11i cm⁻¹ at Γ."]}, "run_times": {"this_property": ["Drawing of randomly displaced supercells: 3 s on 4 vCPUs (AMD EPYC).", "r²SCAN single point, 28 runs: from 72 s (208 atoms, 4 k-points) to 6.8 min (260 atoms, 12 k-points) on 16 vCPUs (AMD EPYC), summing to 81 min.", "phono3py and FourPhonon, phonon Boltzmann transport with three-phonon scattering and randomly sampled four-phonon processes, after a fit of force constants to given forces (52 atoms, 125 three-phonon q-points): 3.6 min on 16 vCPUs (Intel Xeon).", "Together these used 23 vCPU-hours."]}}